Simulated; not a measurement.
{"formula": "NaLi3GeO4", "space_group": "I4_1/a", "property": "orbital make-up of the electronic states", "method": {"name": "r²SCAN, with Löwdin's projections of the states", "program": "our DFT code", "known_error": "In our tests on 61 crystals, our DFT code and VASP agreed within 0.05 eV on a centre and 1 point on a share nine times in ten, but another choice of orbitals often changes a share by 10 to 60% of itself, and typically moves a centre by 0.1 eV, or by 0.3 for an early metal's d and 0.7 for a metal's p."}, "notes": ["Our DFT code projects the states on free atoms' orbitals, made orthogonal by Löwdin's method, and our own script averages over energy, so counts and shares are approximate.", "A shell's centre is the mean energy of the middle 80% of its filled states, over all its element's atoms, and its marks are the means around their 10% and 90% points. Its count includes its share of the bonds, so a formally empty shell has one too.", "What a shell has below the lowest energy that is counted, as in the 2s bands of N, O and F, is left out, so its count can be short.", "Energies are from the valence-band top, and states are counted down to −12 eV, or −17 for Ge 4s. A shell may have gaps between its marks, so its centre is a mean and needn't be a level. Weight in a distant band can pull a mark far out, and the centre too.", "The shares of the highest filled and the lowest empty state are means over any states that are degenerate with them. Those within 0.3 eV can differ, since a flatter band nearby can outweigh that state.", "The remaining notes are on the crystal's structure and ground state.", "The gap in r²SCAN is typically 20 to 30% too narrow, by our tests."], "caution": "Some of these results are doubtful; see the notes after them.", "structure": {"origin_choice": 2, "cell": {"a": 11.02, "c": 12.715}, "sites": [["Na", "16f", 0.227, 0.011, 0.408], ["Li", "16f", 0.0089, 0.1053, 0.3186], ["Li", "16f", 0.0219, 0.0933, 0.0563], ["Li", "16f", 0.0285, 0.0873, 0.5635], ["Ge", "16f", 0.0333, 0.0743, 0.8072], ["O", "16f", 0.0529, 0.4022, 0.9215], ["O", "16f", 0.0608, 0.421, 0.6955], ["O", "16f", 0.082, 0.4218, 0.1842], ["O", "16f", 0.0861, 0.4147, 0.4483]], "relaxed_in": "r²SCAN", "starting_structure": "a measured one from the Crystallography Open Database"}, "values": {"filled_shells": {"Ge 4s": {"electrons_per_atom": 0.5, "centre_eV": -5.9, "lower_mark_eV": -6.0, "upper_mark_eV": -5.8}, "Ge 4p": {"electrons_per_atom": 1.0, "centre_eV": -3.16, "lower_mark_eV": -3.6, "upper_mark_eV": -2.4}, "O 2p": {"electrons_per_atom": 5.2, "centre_eV": -1.45, "lower_mark_eV": -3.9, "upper_mark_eV": -0.3}}, "shares_within_0.3_eV_of_the_valence_band_top_percent": {"O 2p": 98, "the rest": 2}, "shares_within_0.3_eV_of_the_conduction_band_bottom_percent": {"O 2p": 10, "Ge 4s": 7, "Ge 4p": 1, "the rest": 82}, "shares_of_the_highest_filled_state_percent": {"O 2p": 99, "the rest": 1}, "shares_of_the_lowest_empty_state_percent": {"O 2p": 8, "Ge 4s": 6, "Ge 4p": 1, "the rest": 85}}, "ground_state": {"method": "r²SCAN", "program": "our DFT code", "energy_above_hull_meV_per_atom": 0, "magnetic_order": "none"}, "notes_on_the_results": {"notes": ["The rest of the states lies in shells that aren't named, such as most elements' outer s, or in no orbital, as between the atoms. At the conduction-band bottom it is so large that the named shells are a poor description. Most metals' empty p shells aren't projected on, so their neighbours' counts and shares take in part of that weight."]}, "run_times": {"this_property": ["Our DFT code, r²SCAN single point with density of states (72 atoms, 4×4×4 k-mesh, 7×7×7 k-mesh for the density of states): 4.8 min on 16 vCPUs (AMD EPYC)."]}}